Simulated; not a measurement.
{"layers_of": "CO", "formula": "CO", "series": "Only the coverage changes.", "face": "Ru(10-11)", "about": "Part of a network of reactions for the thermal atomic layer deposition of Ru on itself. The slab was cut from the crystal at rev-vdW-DF2's lattice (a = 2.711, c = 4.276 Å), and is 6.5 Å thick, with its lowest 50% of atoms held. In rev-vdW-DF2 its surface energy is 10% above that of the lowest face that was tried, (0001). In rev-vdW-DF2's tests of this slab with Cl, CO and an adatom, a finer k-mesh than the energies' moved an energy of adsorption by up to 0.02 eV (1.0%), a wider cell (where the site was the same) by 0.008 eV (0.4%), and more held layers by 0.09 eV (4.8%), where the percentages are of those energies' mean size.", "method": "Plane-wave PAW DFT in our DFT code. rev-vdW-DF2 made the structures and vibrations, from starts that learned potentials proposed, and r²SCAN+rVV10, optB88-vdW and RPBE are single points on those structures. optB88-vdW is close kin to rev-vdW-DF2, so their agreement shows little. RPBE has no dispersion, so it binds large fragments too weakly, to the slab and to each other. A star marks what is adsorbed. Energies are electronic, with no zero-point energy unless they say so. PET-MAD ran with D3 dispersion. The slab is Ru56, with its lowest 28 atoms held, in a cell of 0.93 nm² by 22.5 Å, with a dipole correction. Its k-mesh is 2×2 shifted for structures and 3×3 for energies, which are extrapolated from a Gaussian smearing of 0.2 eV. Each energy had a search for lower electronic states. rev-vdW-DF2's also tested for a magnet, and the other methods have spin only where it found one. Each layer is the lowest that was found with every copy whole and touching the slab, and with no atom of the slab over about 1.8 Å from its site. It has to repeat with the cell, so an order that doesn't fit is missed. Copies may not come within bonding distance, of about 1.25 single bonds, except by metal, Si or B atoms, or as bare P. Nothing here tests a layer against breaking up, or against a compound of the film.", "known_errors": ["Against 9 binding energies of H, O and small molecules on Ru, Rh and Ir, derived from measurements, the mean absolute error was 0.33 eV (29% of the mean size) in rev-vdW-DF2, 0.49 (43%) in r²SCAN+rVV10, 0.33 (29%) in optB88-vdW and 0.29 (25%) in RPBE. In rev-vdW-DF2, all of them were too strong. RPBE's error is mostly that of NH₃ and two alkanes, which it binds too weakly or not at all. In rev-vdW-DF2, 7 differences between them of over 0.2 eV (0.61 on average) were 25% off, and 100% had the right sign. So rev-vdW-DF2 missed our pass mark (0.2 eV and 25%, with differences under 50% off and 85% right in sign). Trends between faces are barely tested. No measured case had a halogen, a precursor or a large ligand, or was on Mo or a compound.", "Against the 7 densest layers seen in vacuum on Ru and Rh, the mean absolute error was 0.10 of a layer (17% of the mean size) in rev-vdW-DF2, 0.14 (23%) in r²SCAN+rVV10, 0.10 (17%) in optB88-vdW and 0.08 (14%) in RPBE. Ours end where one more molecule binds by under 30 kT, partly at assumed temperatures, and Cl's and Br's were 56% and 31% too dense in rev-vdW-DF2, though slow sticking may limit the measured ones. Against 2 measured falls of binding with coverage on Ru, the mean absolute error was 0.18 eV (41% of the mean size) in rev-vdW-DF2, 0.15 (34%) in r²SCAN+rVV10, 0.18 (40%) in optB88-vdW and 0.07 (16%) in RPBE. So rev-vdW-DF2 met our pass mark (20% in the layers, and 0.2 eV and 50% in the falls). No measured case was of a large ligand, or on Mo or a compound.", "For 42 random fragments and faces, a search twice as long from another seed differed by 0.010 eV a copy on average over 216 counts (4% of their mean change with coverage), and 0.24 at worst, where no atom of the slab had moved by over 0.8 Å. Where one had, it was 0.037 eV a copy on average over 69 counts (11% of their mean change with coverage), and 0.23 at worst.", "In 54 random cases with no spin in the narrower cells, VASP's r²SCAN+rVV10 gave the changes in a copy's mean energy with coverage within 0.011 eV of this program's on average (2.4% of their mean size), and 0.05 eV at worst."], "search": "At each count the learned potential PET-MAD began 64 to 96 relaxations, of ordered and random arrangements and of changes to the lowest. Another learned potential also ranked the lowest, with short anneals. DFT relaxed up to 5 of each count, and a lower one may exist.", "reaction": "CO(g) → CO*", "how_to_read": "A further copy's energy is the mean for those added since the row before. Structures have z from the clean slab's highest atom. Only the last listed copy vibrates, with everything else still, and it needn't be a typical one.", "clean_face_in_rev-vdW-DF2": {"sides_Å": [[9.76, 0.0], [-4.88, 9.49]], "repeats_of_its_smallest_cell": 7, "work_function_eV": 5.2, "highest_atoms_Å": "Ru 1.23 8.14 -2.28; Ru 1.23 5.43 -2.28; Ru 6.10 6.79 -2.28; Ru 1.23 2.72 -2.28; Ru 6.10 4.07 -2.28; Ru 1.23 0.01 -2.28; Ru 6.10 1.36 -2.28; Ru 3.48 6.78 -1.94; Ru 3.48 4.07 -1.94; Ru -1.40 5.43 -1.94; Ru 3.48 1.36 -1.94; Ru -1.40 2.72 -1.94; Ru -1.40 8.14 -1.94; Ru 8.35 0.00 -1.94; Ru 0.13 6.78 -0.28; Ru 0.13 4.07 -0.28; Ru 5.01 5.43 -0.28; Ru 0.13 1.36 -0.29; Ru 5.01 2.72 -0.28; Ru 5.01 8.14 -0.29; Ru 5.01 0.01 -0.28; Ru 2.35 8.14 0.00; Ru 2.35 5.43 0.00; Ru -2.53 6.78 0.00; Ru 2.35 2.72 0.00; Ru 7.22 4.07 0.00; Ru 2.35 0.01 0.00; Ru 7.22 1.36 0.00"}, "layers": [{"copies": 1, "per_nm²": 1.1, "each_further_copy_eV": {"rev-vdW-DF2": -2.19, "r²SCAN+rVV10": -2.37, "optB88-vdW": -2.07, "RPBE": -1.63, "range": "0.74 eV, 36% of their mean size (0.30 eV without RPBE)", "signs": "agree"}, "in_rev-vdW-DF2": {"copies_by_their_bonds": {"C to 4 Ru": 1}, "bonds_to_the_slab_Å": {"C–Ru": "2.20 to 2.25"}, "mean_bader_charge_e": -0.57, "work_function_eV": 5.56, "largest_move_of_a_slab_atom_Å": 0.05, "the_last_copy's_wavenumbers_cm-1": "132 139 271 287 316 1580", "structure_Å": "C -1.13 8.14 1.03; O -1.07 8.14 2.24"}}, {"copies": 4, "per_nm²": 4.3, "each_further_copy_eV": {"rev-vdW-DF2": -2.0, "r²SCAN+rVV10": -2.2, "optB88-vdW": -1.99, "RPBE": -1.61, "range": "0.59 eV, 30% of their mean size (0.21 eV without RPBE)", "signs": "agree"}, "mean_of_all_copies_eV": {"rev-vdW-DF2": -2.05, "r²SCAN+rVV10": -2.24, "optB88-vdW": -2.01, "RPBE": -1.62}, "in_rev-vdW-DF2": {"copies_by_their_bonds": {"C to 1 Ru": 4}, "bonds_to_the_slab_Å": {"C–Ru": "1.89 to 1.90"}, "to_the_nearest_other_copy_Å": "3.33 to 3.36", "mean_bader_charge_e": -0.24, "work_function_eV": 6.02, "largest_move_of_a_slab_atom_Å": 0.13, "the_last_copy's_wavenumbers_cm-1": "47 59 387 393 417 1960", "structure_Å": "C 2.79 0.11 1.96; O 3.00 0.19 3.09; C -0.34 1.29 1.62; O -0.55 1.26 2.76; C -0.21 6.74 1.65; O -0.39 6.72 2.80; C -2.42 4.06 1.99; O -2.38 4.06 3.15"}}, {"copies": 7, "per_nm²": 7.6, "each_further_copy_eV": {"rev-vdW-DF2": -2.05, "r²SCAN+rVV10": -2.23, "optB88-vdW": -1.97, "RPBE": -1.44, "range": "0.79 eV, 41% of their mean size (0.26 eV without RPBE)", "signs": "agree"}, "mean_of_all_copies_eV": {"rev-vdW-DF2": -2.05, "r²SCAN+rVV10": -2.24, "optB88-vdW": -1.99, "RPBE": -1.54}, "in_rev-vdW-DF2": {"copies_by_their_bonds": {"C to 1 Ru": 4, "C to 3 Ru": 1, "C to 2 Ru": 1, "C to 4 Ru": 1}, "bonds_to_the_slab_Å": {"C–Ru": "1.89 to 2.54"}, "to_the_nearest_other_copy_Å": "3.22 to 3.74", "mean_bader_charge_e": -0.28, "work_function_eV": 6.55, "largest_move_of_a_slab_atom_Å": 0.1, "the_last_copy_is_bonded": "C to 1 Ru", "the_last_copy's_wavenumbers_cm-1": "56 65 389 394 413 1970", "structure_Å": "C 6.31 2.88 1.41; O 6.18 2.77 2.58; C 2.71 2.65 1.95; O 2.89 2.63 3.09; C -0.20 4.00 1.64; O -0.34 3.96 2.79; C 4.71 -0.15 1.66; O 4.58 -0.20 2.81; C 4.34 5.64 1.55; O 4.09 5.73 2.68; C 3.79 9.45 1.04; O 3.86 9.44 2.24; C -2.32 6.73 1.98; O -2.25 6.70 3.13"}}, {"copies": 9, "per_nm²": 9.7, "each_further_copy_eV": {"rev-vdW-DF2": -1.95, "r²SCAN+rVV10": -2.11, "optB88-vdW": -1.89, "RPBE": -1.24, "range": "0.87 eV, 48% of their mean size (0.22 eV without RPBE)", "signs": "agree"}, "mean_of_all_copies_eV": {"rev-vdW-DF2": -2.03, "r²SCAN+rVV10": -2.21, "optB88-vdW": -1.97, "RPBE": -1.48}, "in_rev-vdW-DF2": {"copies_by_their_bonds": {"C to 1 Ru": 5, "C to 3 Ru": 3, "C to 2 Ru": 1}, "bonds_to_the_slab_Å": {"C–Ru": "1.90 to 2.17"}, "to_the_nearest_other_copy_Å": "2.88 to 3.19", "mean_bader_charge_e": -0.26, "work_function_eV": 6.85, "largest_move_of_a_slab_atom_Å": 0.12, "the_last_copy_is_bonded": "C to 1 Ru", "the_last_copy's_wavenumbers_cm-1": "87 90 363 392 418 1951", "structure_Å": "C 2.87 2.72 1.94; O 3.10 2.72 3.07; C -2.32 6.67 1.96; O -2.25 6.63 3.11; C -4.20 9.43 1.33; O -4.23 9.36 2.51; C 6.39 2.72 1.39; O 6.25 2.72 2.57; C 7.44 -1.22 1.96; O 7.51 -1.17 3.11; C -0.11 2.71 1.37; O -0.30 2.71 2.53; C -0.33 9.34 1.60; O -0.50 9.29 2.75; C 0.67 5.49 1.33; O 0.65 5.56 2.51; C 4.55 5.57 1.60; O 4.38 5.63 2.74"}}, {"copies": 11, "per_nm²": 11.9, "each_further_copy_eV": {"rev-vdW-DF2": -1.21, "r²SCAN+rVV10": -1.43, "optB88-vdW": -1.19, "RPBE": -0.38, "range": "1.05 eV, 100% of their mean size (0.24 eV without RPBE)", "signs": "agree"}, "mean_of_all_copies_eV": {"rev-vdW-DF2": -1.88, "r²SCAN+rVV10": -2.06, "optB88-vdW": -1.83, "RPBE": -1.28}, "in_rev-vdW-DF2": {"copies_by_their_bonds": {"C to 1 Ru": 9, "C to 3 Ru": 2}, "bonds_to_the_slab_Å": {"C–Ru": "1.90 to 2.17"}, "to_the_nearest_other_copy_Å": "2.72 to 2.89", "mean_bader_charge_e": -0.21, "work_function_eV": 6.82, "largest_move_of_a_slab_atom_Å": 0.13, "the_last_copy_is_bonded": "C to 1 Ru", "the_last_copy's_wavenumbers_cm-1": "107 190 349 391 429 1951", "structure_Å": "C 2.68 0.18 1.96; O 2.81 0.28 3.10; C 0.64 8.22 1.31; O 0.55 8.21 2.49; C 7.43 0.86 1.94; O 7.48 0.62 3.07; C -2.24 6.78 1.98; O -2.13 6.78 3.12; C 0.64 5.35 1.31; O 0.55 5.35 2.49; C -4.98 8.23 1.63; O -5.04 8.26 2.78; C 7.56 3.89 1.96; O 7.69 3.80 3.10; C 2.55 3.23 1.94; O 2.60 3.46 3.06; C 4.78 5.32 1.63; O 4.73 5.29 2.78; C 0.23 1.85 1.59; O 0.20 1.99 2.74; C 5.10 2.22 1.59; O 5.07 2.08 2.74"}}, {"copies": 14, "per_nm²": 15.1, "each_further_copy_eV": {"rev-vdW-DF2": -0.69, "r²SCAN+rVV10": -0.85, "optB88-vdW": -0.54, "RPBE": 0.39, "range": "1.24 eV, 201% of their mean size (0.31 eV without RPBE)", "signs": "differ, but only by RPBE's"}, "mean_of_all_copies_eV": {"rev-vdW-DF2": -1.62, "r²SCAN+rVV10": -1.8, "optB88-vdW": -1.55, "RPBE": -0.92}, "in_rev-vdW-DF2": {"copies_by_their_bonds": {"C to 1 Ru": 7, "C to 3 Ru": 7}, "bonds_to_the_slab_Å": {"C–Ru": "1.91 to 2.24"}, "to_the_nearest_other_copy_Å": "2.47", "mean_bader_charge_e": -0.22, "work_function_eV": 7.14, "largest_move_of_a_slab_atom_Å": 0.17, "the_last_copy_is_bonded": "C to 3 Ru", "the_last_copy's_wavenumbers_cm-1": "248 257 336 387 411 1779", "structure_Å": "C -1.98 4.07 1.99; O -1.88 4.08 3.13; C -1.98 6.78 1.99; O -1.87 6.79 3.13; C 2.90 0.01 1.98; O 3.00 0.01 3.13; C 2.90 2.72 1.99; O 3.00 2.72 3.13; C 2.90 5.43 1.99; O 3.00 5.43 3.13; C 2.90 8.14 1.98; O 3.00 8.14 3.13; C 7.78 1.36 1.98; O 7.88 1.36 3.13; C 0.53 5.43 1.30; O 0.37 5.42 2.47; C 0.53 8.14 1.30; O 0.37 8.14 2.47; C 5.41 1.36 1.30; O 5.24 1.36 2.47; C 5.41 4.07 1.30; O 5.24 4.07 2.47; C 5.41 6.78 1.30; O 5.24 6.78 2.47; C 0.53 0.01 1.30; O 0.37 0.00 2.47; C 0.53 2.72 1.30; O 0.37 2.71 2.47"}}, {"copies": 15, "per_nm²": 16.2, "each_further_copy_eV": {"rev-vdW-DF2": 2.01, "r²SCAN+rVV10": 1.97, "optB88-vdW": 2.26, "RPBE": 3.26, "range": "1.29 eV, 54% of their mean size (0.29 eV without RPBE)", "signs": "agree"}, "mean_of_all_copies_eV": {"rev-vdW-DF2": -1.38, "r²SCAN+rVV10": -1.55, "optB88-vdW": -1.3, "RPBE": -0.64}, "in_rev-vdW-DF2": {"copies_by_their_bonds": {"C to 3 Ru": 7, "C to 1 Ru": 5, "C to 2 Ru": 3}, "bonds_to_the_slab_Å": {"C–Ru": "1.90 to 2.35"}, "to_the_nearest_other_copy_Å": "2.26 to 2.56", "mean_bader_charge_e": -0.22, "work_function_eV": 7.29, "largest_move_of_a_slab_atom_Å": 0.31, "the_last_copy_is_bonded": "C to 2 Ru", "the_last_copy's_wavenumbers_cm-1": "192 331 415 477 534 1895", "structure_Å": "C 7.56 2.71 1.63; O 7.59 2.71 2.79; C -2.26 7.36 2.09; O -2.32 7.46 3.23; C -2.14 5.13 1.72; O -2.06 5.06 2.87; C 5.30 1.38 1.29; O 5.26 1.39 2.46; C 2.62 7.54 2.09; O 2.55 7.45 3.23; C 2.89 2.71 1.99; O 3.00 2.71 3.12; C 0.54 5.46 1.32; O 0.40 5.47 2.49; C 2.90 5.17 1.96; O 3.02 5.09 3.10; C -4.35 9.46 1.32; O -4.48 9.44 2.49; C 0.34 8.16 1.31; O 0.16 8.18 2.48; C 5.31 4.05 1.29; O 5.26 4.03 2.46; C 0.52 2.71 1.32; O 0.36 2.71 2.49; C 2.89 0.26 1.96; O 3.01 0.33 3.10; C 5.22 6.75 1.31; O 5.04 6.73 2.48; C 7.60 0.28 1.71; O 7.68 0.35 2.87"}}], "denser_layers": "The search stopped once further copies bound over 3.5 eV more weakly than a lone one on PET-MAD. Beyond 14 in the cell further copies are unbound against CO(g) in every method, so those rows are forced packings. A real layer may saturate well before that.", "whether_the_methods_agree_on_further_copies": {"margin_eV": 0.05, "on_each_member's_sign": {"agree": 6, "disagree": 1}, "on_each_pair's_order": {"agree": 19, "disagree": 1, "too_close_to_tell": 1}}, "run_times": ["a search for a fragment's layers with the learned potential PET-MAD (92 atoms): 1,955 s on 16 vCPUs (Intel Xeon).", "anneals by molecular dynamics, and relaxations with a learned potential, and not DFT, 7 runs (58 to 86 atoms): 98 to 132 s each on one shared H100.", "relaxations with a learned potential, and not DFT, 7 runs (58 to 86 atoms): 1 to 4 s each on one shared H100.", "rev-vdW-DF2 relaxation of a slab in our DFT code, 31 runs (56 to 86 atoms): 27 to 420 s each on 16 vCPUs (AMD EPYC, Intel Xeon).", "rev-vdW-DF2 single point on a slab in our DFT code, with a search for lower electronic states, 9 runs (56 to 86 atoms): 19 to 326 s each on 16 vCPUs (AMD EPYC, Intel Xeon).", "r²SCAN+rVV10 single point on a slab in our DFT code, with a search for lower electronic states, 8 runs (56 to 86 atoms): 134 to 378 s each on 16 vCPUs (AMD EPYC, Intel Xeon).", "optB88-vdW single point on a slab in our DFT code, with a search for lower electronic states, 8 runs (56 to 86 atoms): 34 to 76 s each on 16 vCPUs (AMD EPYC, Intel Xeon).", "RPBE single point on a slab in our DFT code, with a search for lower electronic states, 8 runs (56 to 86 atoms): 35 to 102 s each on 16 vCPUs (AMD EPYC, Intel Xeon).", "rev-vdW-DF2 force constants of an adsorbate by finite differences in our DFT code, 7 runs (58 to 86 atoms): 118 to 454 s each on 16 vCPUs (AMD EPYC, Intel Xeon)."]}